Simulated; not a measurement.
{"formula": "PbBr2", "space_group": "Pnma", "property": "the gap and the moments in a hybrid functional", "method": {"name": "a hybrid functional, starting from the crystal as relaxed in r²SCAN+rVV10", "program": "dft", "settings": {"hybrid": "r2SCAN0"}, "run_in": "r²SCAN0", "as_run": ["The DFT code calculated the crystal as relaxed in r²SCAN+rVV10, with no atom moved, in r²SCAN0, which has 25% exact exchange at every range, with the rest of exchange and correlation from r²SCAN."], "in_general": "Bands and any moments are made self-consistent in the hybrid from the ground state's magnetic order, with atoms held and without spin–orbit coupling. The less a crystal screens, the more exact exchange it needs. In our tests against 125 nonmagnetic solids' measured gaps, HSE06 was mostly nearer where PBE0 gave under 5 eV, which averaged 0.5 too wide. PBE0 was nearer above. Beyond 6.5 eV both fell short. The DFT code gives the levels and the moments, and our own scripts find the band edges among them.", "caveats": ["Spin–orbit coupling, which is left out, may narrow this gap. In our tests on 186 insulators with lead, pooled over methods from PBE and r²SCAN to hybrids and G₀W₀, it took 0.3 eV off the gap in the median, and up to 1.4."]}, "notes": ["The DFT code calculated the crystal as relaxed in r²SCAN+rVV10, with no atom moved, in r²SCAN0, which has 25% exact exchange at every range, with the rest of exchange and correlation from r²SCAN."], "structure": {"cell": {"a": 8.004, "b": 4.725, "c": 9.581}, "sites": [["Pb", "4c", 0.2344, 0.25, 0.0895], ["Br", "4c", 0.0172, 0.25, 0.8384], ["Br", "4c", 0.1419, 0.25, 0.4206]], "relaxed_in": "r²SCAN+rVV10", "starting_structure": "a measured one from the Crystallography Open Database"}, "values": {"band_gap_by_r²SCAN0_in_eV": 5.03}, "notes_on_the_results": {"notes": ["Band gap (r²SCAN0): 5.03 eV, indirect, from a point near k = (0.39, 0.45, 0.03) to a point near k = (0.37, 0, 0.41). The least direct gap is 5.15 eV, at a point near k = (0.37, 0, 0.37). Spin–orbit coupling, which is left out, may narrow this gap. In our tests on 186 insulators with lead, pooled over methods from PBE and r²SCAN to hybrids and G₀W₀, it took 0.3 eV off the gap in the median, and up to 1.4. r²SCAN+rVV10's own gap is 3.54 eV, and its least direct gap is 3.66 eV. Here k is in the reciprocal axes of the conventional cell."]}, "run_times": {"this_calculation": ["r²SCAN0 single point with band energies (12 atoms, 16 k-points, bands at 11 k-points): 1.8 min on 16 vCPUs (AMD EPYC)."]}}